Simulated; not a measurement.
{"formula": "In3AlO6", "space_group": "R-3", "property": "point defect", "of": {"defect": "Sn on In's site"}, "method": {"name": "HSE06 supercell at one k-point, with the atoms held where r²SCAN left them after a search in PBEsol, and corrected for its size", "program": "VASP 6.6.1, with our DFT code for the band gap and the permittivities, and pydefect 0.10.1 for the correction"}, "notes": ["Charges from +1 to −1 were calculated, in a supercell of 80 atoms whose images lie 10.5 Å apart. There, at one mean-value k-point, away from Γ, VASP relaxed ten defect structures with PBEsol, and then, with r²SCAN, the best at each charge that the defect held. A relaxation stops, often at its first step in the second functional, once it is predicted to gain under 4 meV more in the first or 8 meV in the second, and that gain is counted. One that runs out of steps may have up to 50 meV left. The size correction (after Kumagai and Oba) uses a static permittivity of 10.0 to 11.1 by axis.", "Only the nearest neighbours are listed, so longer bonds may be left out.", "The remaining notes are on the crystal's structure and ground state.", "The gap of an oxide of Zn, Cd, In or tetravalent Sn in r²SCAN is often half the real one."], "caution": "Some of these results are doubtful; see the notes after them.", "values": {"host_band_gap_eV": 3.34, "stable_charges": [1, 0], "further_charges_may_be_stable": true, "transition_levels": [{"charges": "+1/0", "above_valence_band_eV": 3.31, "below_conduction_band_eV": 0.03, "kind": "shallow donor"}]}, "structure": {"cell": {"a": 8.851, "c": 10.459}, "sites": [["In", "18f", 0.0422, 0.267, 0.2066], ["Al", "3a", 0, 0, 0], ["Al", "3b", 0, 0, 0.5], ["O", "18f", 0.0246, 0.1979, 0.4031], ["O", "18f", 0.0265, 0.1829, 0.8877]], "relaxed_in": "r²SCAN", "starting_structure": "a calculated one from the Alexandria database"}, "ground_state": {"method": "r²SCAN", "program": "our DFT code", "energy_above_hull_meV_per_atom": 25, "magnetic_order": "none"}, "notes_on_the_results": {"notes": ["VASP then ran HSE06 on two of the defect's structures and on the perfect cell, with the atoms held. Those are the states that were stable in r²SCAN or might become so, and the hybrid hasn't tested any other charge. The valence-band top is the perfect cell's highest level, moved by r²SCAN's step from its k-point to the true top, and the gap of 3.3 eV is HSE06's by our DFT code.", "As the Fermi level rises through the gap, the defect's charge goes from +1 to 0. (+1/0) is shallow: no deeper state of its electron was found, and a hydrogen-like model with a calculated band mass of 0.25 free-electron masses binds it by roughly 0.03 eV. No negative state was found to be stable in the gap.", "Counting from the valence-band top, the study from r²SCAN's energies, in the same gap, has (+1/0) shallow, about 0.03 eV from the conduction-band bottom by a hydrogen-like model.", "At a charge of +1, it has 6 O at 2.05 to 2.15 Å, where In had 6 O at 2.13 to 2.26 Å.", "In HSE06 some of the charge is in a band at a charge of 0, so that state is left out.", "At a charge of −1 the extra electrons spread widely from each of the search's usual starting structures that settled in PBEsol, whose conduction band lies too low. So four distorted starting structures were relaxed again at a k-point where that band lies 1.26 eV higher. None gave a settled structure with those electrons localised in the gap. A DX centre isn't ruled out.", "These further numbers aren't settled. A state at a charge of 0 isn't counted, since some of the charge is in a band. If it is counted, then by HSE06's own states, at +1 and 0, (+1/0) lies 0.44 eV inside the conduction band. The energy of so spread an electron depends on the cell. At its one k-point, the perfect crystal's lowest empty level lies 0.82 eV above the conduction-band bottom, and the electron gains up to 0.14 eV by exchange with itself.", "A shallow level's depth isn't the hybrid's own, since the model takes its mass and permittivity from the study in r²SCAN. HSE06 often makes so wide a gap too narrow, by a few tenths of an eV or, in the widest, by over 2 eV, so levels may lie further from one edge or both than is given, and one just inside the true gap may be missed."], "on_the_method": {"known_error": "Twenty donors' levels were 0.13 eV from measured ones on average, but the eight deeper than 0.1 eV were 0.3 off and the worst 1.2."}}, "run_times": {"this_property": ["Our DFT code, r²SCAN single point (20 atoms, 54 k-points): 8 s on 4 vCPUs (AMD EPYC).", "Our DFT code, HSE06 single point with band energies (20 atoms, 54 k-points, bands at 2 k-points): 81 s on 16 vCPUs (AMD EPYC).", "Our DFT code, r²SCAN single point with band energies (20 atoms, 81 k-points, bands at 4 k-points): 9 s on 4 vCPUs (AMD EPYC).", "Our DFT code, r²SCAN DFPT Γ-point phonons, permittivity and Born charges with their ground state (20 atoms, 81 k-points, further k-points of its own for the field's response): 68 s on 16 vCPUs (AMD EPYC).", "pydefect, finite-size charge corrections, 11 runs: 2 to 3 s each on 4 vCPUs, summing to 23 s.", "Its runs, timed or not, include those on the perfect crystal, and the semilocal search for the defect's structures."]}}